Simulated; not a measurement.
{"formula": "CoCu2Al7", "space_group": "P4/mnc", "property": "dilute substitutional solute", "of": {"solute": "Nb"}, "method": {"name": "r²SCAN supercell, relaxed in a fixed cell and corrected for its strain", "program": "dft", "known_error": "In pure non-magnetic metals, plain r²SCAN missed 22 measured heats of solution by 0.13 eV on average and up to 0.5, 32 changes of volume by 0.6 Å³ and up to 3.8, with transition metals' the worst, and 18 bindings with a vacancy by 0.07 eV and up to 0.2, and all three heats at saturation were 0.3 to 0.7 eV too high; no compound was checked."}, "notes": ["One atom of Nb took the place of one of Al or Cu or Co in a supercell of 80 atoms that repeats every 8.8 Å, and the atoms were relaxed in the fixed cell. Each of five unlike sites was calculated.", "An element's sites are numbered in the order in which the structure lists them.", "The remaining notes are on the crystal's structure and ground state.", "r²SCAN puts the magnetic metals Cr, Fe and Co too low in energy beside many of their compounds, so one that has been made can seem unstable, most of all where that element is among its competing phases."], "caution": "Some of these results are doubtful; see the notes after them.", "values": {"replaces": "Al", "site": ["Al", "8g", 0.3442, 0.8442, 0.25], "heat_of_solution_from_its_element_eV": 0.36, "chemical_potential_of_the_replaced_atom_for_that_heat_from_its_element_eV": -0.07, "heat_of_solution_at_saturation_eV": 2.06, "change_of_volume_Å3_per_solute_atom": 2.5}, "structure": {"cell": {"a": 6.254, "c": 14.605}, "sites": [["Co", "4e", 0, 0, 0.2018], ["Cu", "8h", 0.2282, 0.409, 0], ["Al", "4e", 0, 0, 0.3683], ["Al", "8g", 0.3442, 0.8442, 0.25], ["Al", "16i", 0.0867, 0.7042, 0.0999]], "relaxed_in": "r²SCAN", "starting_structure": "a calculated one from the Materials Project"}, "ground_state": {"method": "r²SCAN", "program": "dft", "energy_above_hull_meV_per_atom": 10, "magnetic_order": "none"}, "notes_on_the_results": {"notes": ["Its heat of solution on Al2 is 0.36 eV, counted from bcc Nb (space group Im-3m). That is for the growth of the host that favours the solute most, with a chemical potential, counted from the element at 0 K, of −0.07 eV for Al, in equilibrium with solid CoAl₃ (structure by analogy) and solid Co₂Al₅ from the Materials Project. The heat would be 0.73 eV on Cu, 0.73 eV on Al1, 1.01 eV on Al3 and 1.44 eV on Co, in the growth that favours each. So those differences needn't be site preferences. The Nb prefers the site of Al2 to that of Cu by 0.39 eV where the host is grown poorest in Al, and the site of Al2 to that of Cu by 0.35 eV where it is poorest in Cu or Co. At saturation the heat on Al2 is 2.06 eV, with chemical potentials, counted from the elements at 0 K, of −1.70 eV for Nb and −0.07 eV for Al, in equilibrium with solid CoAl₃ (structure by analogy), solid NbAl₃ from the Materials Project and solid Co₂Al₅ from the Materials Project. That heat depends on how stable solid CoAl₃ really is, for which only a predicted structure was used. The higher the heat at saturation, the less dissolves.", "With the Nb on Al2, relaxing moves the nearest atoms: 2 Co by 0.09 Å outwards; 7 Al by 0.02 Å outwards on average. The Nb ends 0.11 Å off the site, and as nearest neighbours has 2 Co at 2.52 Å and 7 Al at 2.79 to 2.89 Å. By the cell's stress and the host's bulk modulus, each atom of Nb would swell the crystal by 2.5 Å³, or 17% of a mean atom's volume. The Nb has next to no moment.", "On Cu the Nb would change the volume by +13.9 Å³, and has 8 Al at 2.55 to 2.67 Å and 3 Cu at 2.61 to 3.01 Å. On Al1 it would change the volume by +5.3 Å³, and has 1 Co at 2.47 Å, 8 Al at 2.78 to 2.85 Å and 4 Cu at 2.79 Å. On Al3 it would change the volume by +5.4 Å³, and has 1 Co at 2.49 Å, 3 Cu at 2.64 to 2.67 Å and 8 Al at 2.68 to 2.96 Å. On Co it would change the volume by +19.5 Å³, and has 9 Al at 2.53 to 2.65 Å.", "No site between the atoms was calculated. Each cell was relaxed again after the Nb had been pushed 0.3 Å off its place, so that no symmetry could hold it. That lowered the cell's energy by 0.03 eV for the lone Nb on Co, and the results above are for that form. A lower form may still have been missed. Zero-point motion and the entropy of vibrations are left out."]}, "run_times": {"this_property": ["Choice of a supercell: 3 s on 16 vCPUs (AMD EPYC).", "r²SCAN single point, 15 runs: from 25 s (40 atoms, 256 k-points) to 4.3 min (80 atoms, 128 k-points) on 16 vCPUs, summing to 28 min.", "r²SCAN relaxation in a fixed cell, 16 runs (80 atoms, 18 k-points): from 30 s (4 steps) to 86 s (6 steps) on 16 vCPUs, summing to 16 min.", "Together these used 12 vCPU-hours.", "Its runs, timed or not, include those on the perfect crystal, but not any shared ones behind its elements' energies and its competing phases."]}}